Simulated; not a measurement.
{"formula": "BaYAgSe2S", "space_group": "Cmcm", "property": "electronic permittivity and Born charges", "method": {"name": "HSE06 perturbation theory, with the ions held, on the structure from r²SCAN+rVV10", "program": "dft", "known_error": "In our tests of HSE06 on 19 crystals without moments, the electronic permittivity was typically 2% from the measured one, and at worst 35% too low."}, "notes": ["Those differ slightly, which adds to the error of any difference between the runs, and can by itself fail a check.", "The indices and the reflectance, at normal incidence, hold well below the gap and above the vibrations, and the polarisability is by Clausius and Mossotti's relation. A single permittivity is a mean over directions, and the single index and the reflectance follow from the mean electronic permittivity. The principal indices are listed lowest first, and the birefringence is their spread.", "Tensors have x along a and y in the plane of a and b, and a Born tensor is that of the atom at its site's listed position, with a row for each direction of the field.", "The structure's stability wasn't tested in HSE06.", "The remaining notes are on the crystal's structure and ground state.", "r²SCAN+rVV10 puts Cu's and Ag's filled d levels too high, so such a compound's gap is typically 0.6 to 1.1 eV too narrow, and can close."], "caution": "Some of these results are doubtful; see the notes after them.", "structure": {"cell": {"a": 4.218, "b": 13.945, "c": 10.44}, "sites": [["Ag", "4c", 0, 0.4714, 0.25], ["Ba", "4c", 0, 0.7413, 0.25], ["Y", "4a", 0, 0, 0], ["Se", "8f", 0, 0.361, 0.0488], ["S", "4c", 0, 0.0733, 0.25]], "relaxed_in": "r²SCAN+rVV10", "starting_structure": "a calculated one from the Open Quantum Materials Database"}, "values": {"electronic_permittivity": 6.16, "refractive_index": 2.48, "principal_refractive_indices": [2.417, 2.503, 2.523], "birefringence": 0.106, "reflectance_below_the_gap": 0.181, "electronic_polarisability_Å3_per_formula_unit": 23.2, "electronic_permittivity_tensor": [[6.36, 0, 0], [0, 5.84, 0], [0, 0, 6.26]], "born_charges_e": [{"site": "Ag", "mean": 0.59, "tensor": [[0.63, 0, 0], [0, 0.55, 0], [0, 0, 0.61]]}, {"site": "Ba", "mean": 2.93, "tensor": [[2.55, 0, 0], [0, 3.43, 0], [0, 0, 2.8]]}, {"site": "Y", "mean": 3.69, "tensor": [[4.37, 0, 0], [0, 2.62, -0.16], [0, -0.09, 4.09]]}, {"site": "Se", "mean": -2.37, "tensor": [[-2.65, 0, 0], [0, -2.26, 0.17], [0, 0.28, -2.21]]}, {"site": "S", "mean": -2.47, "tensor": [[-2.25, 0, 0], [0, -2.07, 0], [0, 0, -3.09]]}]}, "ground_state": {"method": "r²SCAN+rVV10", "program": "dft", "energy_above_hull_meV_per_atom": 0, "magnetic_order": "none"}, "notes_on_the_results": {"notes": ["The field's k-mesh was a little too coarse. So HSE06's response is corrected by two thirds of the change that r²SCAN shows from that mesh to a converged one, since HSE06's electronic permittivity changed by about that share in our tests. Uncorrected, the mean electronic permittivity is 6.05."]}, "run_times": {"this_property": ["HSE06 single point (12 atoms, 20 k-points): 16 s on 16 vCPUs (AMD EPYC).", "HSE06 DFPT permittivity and Born charges with their ground state (12 atoms, 20 k-points): 17 min on 16 vCPUs (AMD EPYC).", "r²SCAN DFPT permittivity and Born charges with their ground state (12 atoms, 20 k-points): 3.1 min on 4 vCPUs (AMD EPYC).", "r²SCAN DFPT permittivity and Born charges with their ground state (12 atoms, 81 k-points, further k-points of its own for the field's response): 60 s on 16 vCPUs (AMD EPYC).", "Together these used 5.2 vCPU-hours."]}}